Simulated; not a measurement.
{"formula": "KP", "space_group": "P2_12_12_1", "property": "infrared spectrum", "method": {"name": "r²SCAN+rVV10, from the harmonic vibrations at Γ and the Born charges, with the response to a field in r²SCAN", "program": "dft", "known_error": "In our tests of r²SCAN on 200 measured infrared and Raman lines of 41 crystals, half of the frequencies were within 1.6% and nine in ten within 7%, soft ones worst, but no intensity was compared with a measurement."}, "notes": ["By symmetry, the optical modes are 12A, seen in Raman spectra alone; and 11B1 + 11B2 + 11B3, seen in both Raman and infrared spectra.", "Only a few kinds of bond are examined in naming a mode's motion, so it may also stretch others.", "The lines are at their harmonic, transverse frequencies. Stability away from Γ wasn't calculated. Intensities are areas, averaged over directions and for a mole of the formula as it's written. A relative one has the largest as 100, and is null where symmetry forbids the line. Brackets give the direction of the field that is absorbed. Only the main shares of the kinetic energy are given.", "The remaining notes are on the crystal's structure and ground state.", "The gap in r²SCAN+rVV10 is typically 20 to 30% too narrow, by our tests."], "caution": "Some of these results are doubtful; see the notes after them.", "values": {"infrared_active_lines": 33, "strongest_line_cm-1": 161, "its_intensity_km_per_mol": 45.0, "total_intensity_km_per_mol": 225, "highest_polar_longitudinal_frequency_cm-1": 374, "lines": [{"frequency_cm-1": 41, "symmetry": "B1 (∥ c)", "relative_intensity": 1, "raman_active": true, "kinetic_energy": "K 54%, P 46%"}, {"frequency_cm-1": 49, "symmetry": "A", "relative_intensity": null, "raman_active": true, "kinetic_energy": "K 91%"}, {"frequency_cm-1": 63, "symmetry": "B2 (∥ b)", "relative_intensity": 22, "raman_active": true, "kinetic_energy": "K 81%, P 19%"}, {"frequency_cm-1": 70, "symmetry": "A", "relative_intensity": null, "raman_active": true, "kinetic_energy": "P 52%, K 48%"}, {"frequency_cm-1": 75, "symmetry": "B3 (∥ a)", "relative_intensity": 0, "raman_active": true, "kinetic_energy": "K 88%"}, {"frequency_cm-1": 93, "symmetry": "B2 (∥ b)", "relative_intensity": 0, "raman_active": true, "kinetic_energy": "K 87%"}, {"frequency_cm-1": 94, "symmetry": "B1 (∥ c)", "relative_intensity": 0, "raman_active": true, "kinetic_energy": "K 92%"}, {"frequency_cm-1": 95, "symmetry": "A", "relative_intensity": null, "raman_active": true, "kinetic_energy": "K 86%"}, {"frequency_cm-1": 101, "symmetry": "A", "relative_intensity": null, "raman_active": true, "kinetic_energy": "K 80%, P 20%"}, {"frequency_cm-1": 104, "symmetry": "B3 (∥ a)", "relative_intensity": 31, "raman_active": true, "kinetic_energy": "K 62%, P 38%"}, {"frequency_cm-1": 108, "symmetry": "B3 (∥ a)", "relative_intensity": 10, "raman_active": true, "kinetic_energy": "K 78%, P 22%"}, {"frequency_cm-1": 109, "symmetry": "B1 (∥ c)", "relative_intensity": 22, "raman_active": true, "kinetic_energy": "K 83%, P 17%"}, {"frequency_cm-1": 110, "symmetry": "A", "relative_intensity": null, "raman_active": true, "kinetic_energy": "K 74%, P 26%"}, {"frequency_cm-1": 113, "symmetry": "B2 (∥ b)", "relative_intensity": 4, "raman_active": true, "kinetic_energy": "K 94%"}, {"frequency_cm-1": 123, "symmetry": "B1 (∥ c)", "relative_intensity": 4, "raman_active": true, "kinetic_energy": "K 93%"}, {"frequency_cm-1": 128, "symmetry": "B2 (∥ b)", "relative_intensity": 0, "raman_active": true, "kinetic_energy": "K 80%, P 20%"}, {"frequency_cm-1": 131, "symmetry": "B3 (∥ a)", "relative_intensity": 2, "raman_active": true, "kinetic_energy": "K 93%"}, {"frequency_cm-1": 136, "symmetry": "A", "relative_intensity": null, "raman_active": true, "kinetic_energy": "K 78%, P 22%"}, {"frequency_cm-1": 137, "symmetry": "B2 (∥ b)", "relative_intensity": 2, "raman_active": true, "kinetic_energy": "K 88%"}, {"frequency_cm-1": 141, "symmetry": "B3 (∥ a)", "relative_intensity": 11, "raman_active": true, "kinetic_energy": "K 84%, P 16%"}, {"frequency_cm-1": 143, "symmetry": "A", "relative_intensity": null, "raman_active": true, "kinetic_energy": "K 86%"}, {"frequency_cm-1": 144, "symmetry": "B1 (∥ c)", "relative_intensity": 1, "raman_active": true, "kinetic_energy": "K 92%"}, {"frequency_cm-1": 154, "symmetry": "B1 (∥ c)", "relative_intensity": 24, "raman_active": true, "kinetic_energy": "K 56%, P 44%"}, {"frequency_cm-1": 157, "symmetry": "B2 (∥ b)", "relative_intensity": 15, "raman_active": true, "kinetic_energy": "P 63%, K 37%"}, {"frequency_cm-1": 161, "symmetry": "B2 (∥ b)", "relative_intensity": 100, "raman_active": true, "kinetic_energy": "K 57%, P 43%"}, {"frequency_cm-1": 161, "symmetry": "B3 (∥ a)", "relative_intensity": 12, "raman_active": true, "kinetic_energy": "K 93%"}, {"frequency_cm-1": 170, "symmetry": "B1 (∥ c)", "relative_intensity": 77, "raman_active": true, "kinetic_energy": "K 55%, P 45%"}, {"frequency_cm-1": 186, "symmetry": "B3 (∥ a)", "relative_intensity": 85, "raman_active": true, "kinetic_energy": "P 72%, K 28%"}, {"frequency_cm-1": 190, "symmetry": "A", "relative_intensity": null, "raman_active": true, "kinetic_energy": "P 60%, K 40%"}, {"frequency_cm-1": 212, "symmetry": "A", "relative_intensity": null, "raman_active": true, "kinetic_energy": "P 92%"}, {"frequency_cm-1": 214, "symmetry": "B3 (∥ a)", "relative_intensity": 0, "raman_active": true, "kinetic_energy": "P 85%, K 15%"}, {"frequency_cm-1": 240, "symmetry": "B2 (∥ b)", "relative_intensity": 14, "raman_active": true, "kinetic_energy": "P 94%"}, {"frequency_cm-1": 240, "symmetry": "B1 (∥ c)", "relative_intensity": 0, "raman_active": true, "kinetic_energy": "P 93%"}, {"frequency_cm-1": 244, "symmetry": "B1 (∥ c)", "relative_intensity": 36, "raman_active": true, "kinetic_energy": "P 90%"}, {"frequency_cm-1": 248, "symmetry": "B2 (∥ b)", "relative_intensity": 0, "raman_active": true, "kinetic_energy": "P 89%"}, {"frequency_cm-1": 253, "symmetry": "B3 (∥ a)", "relative_intensity": 0, "raman_active": true, "kinetic_energy": "P 99%"}, {"frequency_cm-1": 258, "symmetry": "A", "relative_intensity": null, "raman_active": true, "kinetic_energy": "P 94%"}, {"frequency_cm-1": 334, "symmetry": "B3 (∥ a)", "relative_intensity": 0, "raman_active": true, "kinetic_energy": "P 99%", "motion": "stretches P–P"}, {"frequency_cm-1": 335, "symmetry": "A", "relative_intensity": null, "raman_active": true, "kinetic_energy": "P 99%", "motion": "stretches P–P"}, {"frequency_cm-1": 356, "symmetry": "B3 (∥ a)", "relative_intensity": 0, "raman_active": true, "kinetic_energy": "P 99%", "motion": "stretches P–P"}, {"frequency_cm-1": 357, "symmetry": "A", "relative_intensity": null, "raman_active": true, "kinetic_energy": "P 99%", "motion": "stretches P–P"}, {"frequency_cm-1": 357, "symmetry": "B2 (∥ b)", "relative_intensity": 9, "raman_active": true, "kinetic_energy": "P 99%", "motion": "stretches P–P"}, {"frequency_cm-1": 359, "symmetry": "B1 (∥ c)", "relative_intensity": 2, "raman_active": true, "kinetic_energy": "P 99%", "motion": "stretches P–P"}, {"frequency_cm-1": 373, "symmetry": "B1 (∥ c)", "relative_intensity": 7, "raman_active": true, "kinetic_energy": "P 99%", "motion": "stretches P–P"}, {"frequency_cm-1": 373, "symmetry": "B2 (∥ b)", "relative_intensity": 5, "raman_active": true, "kinetic_energy": "P 99%", "motion": "stretches P–P"}]}, "structure": {"cell": {"a": 6.002, "b": 6.465, "c": 11.217}, "sites": [["K", "4a", 0.0995, 0.1185, 0.4146], ["K", "4a", 0.1697, 0.3409, 0.7782], ["P", "4a", 0.0932, 0.5796, 0.5278], ["P", "4a", 0.1705, 0.186, 0.1032]], "relaxed_in": "r²SCAN+rVV10", "starting_structure": "a measured one from the Crystallography Open Database"}, "ground_state": {"method": "r²SCAN+rVV10", "program": "dft", "energy_above_hull_meV_per_atom": 0, "magnetic_order": "none"}, "notes_on_the_results": {"notes": ["The second strongest line, at 186 cm⁻¹, is 85% as strong as the strongest, so a small error could make them change places.", "The Born charges, as means over directions and each element's atoms, are 1.10 for K and −1.10 for P. A line's dipole needn't follow from the mean Born charges, since their principal values run from −1.42 to −0.51 for P.", "The remaining notes are on the crystal's structure and ground state.", "Only estimates put some other structures of this formula higher, so one may still be lower. They rest partly on stored DFT results in the DFT code's r²SCAN, shifted by a fit to the scale of the DFT code's r²SCAN+rVV10, and partly on a structure that a learned potential relaxed, and DFT didn't."]}, "run_times": {"this_property": ["r²SCAN+rVV10 finite-difference Γ-point phonons with their ground state (16 atoms, 75 k-points): 3.2 min on 16 vCPUs (Intel Xeon).", "r²SCAN DFPT permittivity and Born charges with their ground state (16 atoms, 75 k-points, further k-points of its own for the field's response): 45 s on 16 vCPUs (AMD EPYC).", "Together these used 63 vCPU-minutes."]}}